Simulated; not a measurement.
{"formula": "GaAl2As3", "space_group": "Cc", "property": "band gap's change with temperature", "method": {"name": "the non-adiabatic theory of Allen, Heine and Cardona, with r²SCAN's electrons and harmonic phonons from displaced atoms in a supercell, and a learned potential's thermal expansion", "program": "VASP 6.6.1, with our DFT code for the Born charges, the electronic permittivity and the expansion's effect on the gap; UPET 0.3.1 for the learned potentials; phonopy 4.13.0 to test the phonons; and our own scripts for the force constants, the longest polar waves, Fröhlich's estimate and the expansion", "known_error": "In our tests on tetrahedral group IV, III–V and II–VI semiconductors, 12 slopes near 300 K were typically 12% off measurement, mostly too gentle, and 15 zero-point shifts 40% off (most against the values in Miglio et al., arXiv:2011.12765), mostly too large in size, but other crystals may err far more: in LiH the method missed nearly all of the gap's measured fall from 0 to 300 K."}, "notes": ["Each shift, and each change of the cell, is from the static crystal, whose atoms are at rest. A band edge's shift is positive upward in energy. The edges' wave vectors are the ground state's, and a real or warm crystal may order its valleys otherwise. Excitons, spin–orbit coupling and the phonons' anharmonicity are left out.", "The thermal expansion is by the quasi-harmonic approximation to first order, in the learned potential PET-OMAD, on a structure that the potential relaxed and DFT didn't. Its strains are put on the cell that is given, and DFT gives their effect on the gap.", "Such potentials' expansions are typically 10 to 20% off measurement, and sometimes far more, and they often err on which axis expands more.", "The phonons were calculated in one supercell, of 96 atoms and with one wave vector for its electrons, and interpolated to a mesh of 12×12×12, with a correction for longer polar waves.", "The interpolation has the atoms' dipoles but not their quadrupoles, which overstates the piezoelectric coupling to sound, and can steepen the gap's fall by a few hundredths of a meV/K.", "Fröhlich's binding, αħω, is what the field of the polar phonons alone would give a carrier at its band edge, and is only for comparison. Its mass is the square of the mean of √m over directions and over the edge's bands, a polar phonon's energy from the edge.", "A band edge's k is in the reciprocal vectors of the cell that is given.", "The gap at 300 K is the ground state's gap plus the shift, so it has that gap's error.", "The remaining notes are on the crystal's structure and ground state.", "The gap in r²SCAN is typically 20 to 30% too narrow, by our tests."], "caution": "Some of these results are doubtful; see the notes after them.", "structure": {"cell": {"a": 6.948, "b": 12.043, "c": 6.948, "beta": 109.41}, "sites": [["Ga", "4a", 0, 0.0831, 0], ["Al", "4a", 0.0001, 0.2499, 0.4999], ["Al", "4a", 0.4993, 0.0834, 0.4999], ["As", "4a", 0.3745, 0.4166, 0.1248], ["As", "4a", 0.3749, 0.2501, 0.6251], ["As", "4a", 0.3752, 0.0834, 0.125]], "relaxed_in": "r²SCAN", "starting_structure": "a calculated one from the Alexandria database"}, "values": {"slope_at_300_K_meV_per_K": -0.36, "zero_point_shift_meV": -61, "shift_at_300_K_meV": -134, "change_from_0_to_300_K_meV": -73, "band_gap_at_300_K_in_r²SCAN_eV": 1.66, "by_vibrations_at_a_fixed_lattice": {"slope_at_300_K_meV_per_K": -0.38, "zero_point_shift_meV": -68, "shift_at_300_K_meV": -145}, "by_thermal_expansion": {"slope_at_300_K_meV_per_K": 0.02, "zero_point_shift_meV": 7, "shift_at_300_K_meV": 11}, "valence_edge_at_a_fixed_lattice": {"at": "Γ", "slope_at_300_K_meV_per_K": 0.18, "zero_point_shift_meV": 33, "shift_at_300_K_meV": 71}, "conduction_edge_at_a_fixed_lattice": {"at": "the zone-boundary point k = (0, 1, 0)", "slope_at_300_K_meV_per_K": -0.19, "zero_point_shift_meV": -35, "shift_at_300_K_meV": -75}, "frohlich_coupling": {"hole": 0.26, "electron": 0.22}, "frohlich_binding_meV": {"hole": 11, "electron": 9}, "frohlich_mass_m_e": {"hole": 0.52, "electron": 0.38}, "mean_electronic_permittivity": 9.2, "mean_static_permittivity": 11.2, "mean_polar_phonon_meV": 43, "mean_phonon_meV": 27, "rms_displacement_along_one_axis_pm": {"Al": {"0 K": 5.1, "300 K": 9.0}, "Ga": {"0 K": 4.3, "300 K": 9.1}, "As": {"0 K": 4.0, "300 K": 8.4}}, "volume_change_in_a_learned_potential_percent": {"0 K": 0.46, "300 K": 0.67}, "axes_change_at_300_K_in_a_learned_potential_percent": {"a": 0.26, "b": 0.22, "c": 0.19}}, "ground_state": {"method": "r²SCAN", "program": "our DFT code", "energy_above_hull_meV_per_atom": 3, "band_gap_eV": 1.79, "magnetic_order": "none"}, "notes_on_the_results": {"notes": ["A second learned potential, PET-MAD, gives its own expansion, likewise of a structure that it relaxed, which moves the gap by +7 meV at 0 K and +13 meV at 300 K, with a slope of +0.032 meV/K.", "Halving that mesh moves the shifts at 0 and 300 K by 5 and 1 meV, and the slope by 0.03 meV/K.", "Another valley lies close to the conduction edge, and may shift differently.", "In VASP's runs for the vibrations, the gap between the wave vectors of the ground state's edges is 1.79 eV before any shift."]}, "run_times": {"this_property": ["Our DFT code, r²SCAN single point, 8 runs (12 atoms): from 15 s (4×4×4 k-mesh) to 43 s (135 k-points) on 4 vCPUs (AMD EPYC), summing to 4.6 min.", "Our DFT code, r²SCAN DFPT permittivity and Born charges with their ground state (12 atoms, 4×4×4 k-mesh, 6×6×6 k-mesh for the density and further k-points of its own for the field's response): 7 s on one H100 GPU.", "The learned potential PET-OMAD, relaxation, and quasi-harmonic phonons in supercells (12-atom unit cell): 1.8 min on 4 vCPUs (Intel Xeon).", "Our DFT code, r²SCAN single point with band energies, 9 runs (12 atoms, 36 k-points): from 14 s (bands at 7 k-points) to 37 s (bands at 45 k-points) on 4 vCPUs, summing to 4.3 min.", "The learned potential PET-MAD, relaxation, and quasi-harmonic phonons in supercells (12-atom unit cell): 2.1 min on 4 vCPUs (Intel Xeon)."]}}